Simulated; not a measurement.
{"formula": "Mo2SeS3", "space_group": "P-6m2", "property": "point defect", "of": {"defect": "S vacancy", "site": ["S", "2g", 0, 0, 0.307]}, "method": {"name": "DD-RSH-CAM supercell at one k-point, with the atoms held where r²SCAN+rVV10 left them after a search in PBEsol, and corrected for its size", "program": "VASP 6.6.1, with our DFT code for the band gap and the permittivities, and pydefect 0.10.1 for the correction", "known_error": "Seven anion vacancies' levels were 0.2 eV from measured ones on average."}, "notes": ["VASP then ran DD-RSH-CAM on three of the defect's structures and on the perfect cell, with the atoms held. Those are the states that were stable in r²SCAN or might become so, and the hybrid hasn't tested any other charge. The valence-band top is the perfect cell's highest level, moved by r²SCAN's step from its k-point to the true top, and the gap of 1.3 eV is DD-RSH-CAM's by our DFT code. DD-RSH-CAM's share of exact exchange falls from 100% at short range to 8% at long range, which is the inverse of the crystal's electronic permittivity, and is half way between at 0.4 Å. Where a band edge is made of d levels whose shell isn't full, DD-RSH-CAM's gap can be far too wide: by 1 to 3 eV in the monoxides from MnO to NiO (Liu et al., 2020, J. Phys.: Condens. Matter 32, 015502). In our tests it is 0.7 eV too wide in TiO₂, whose shell is empty, and in LiCoO₂, whose cobalt has no moment, it is 6.5 eV where HSE06 gives 4.2."], "caution": "Some of these results are doubtful; see the notes after them.", "values": {}, "structure": {"cell": {"a": 3.204, "c": 25.206}, "sites": [["Mo", "1a", 0, 0, 0], ["Mo", "1b", 0, 0, 0.5], ["Mo", "2h", "1/3", "2/3", 0.2456], ["Se", "2h", "1/3", "2/3", 0.4328], ["S", "2g", 0, 0, 0.1843], ["S", "2g", 0, 0, 0.307], ["S", "2h", "1/3", "2/3", 0.0613]], "relaxed_in": "r²SCAN+rVV10", "starting_structure": "a calculated one from the Alexandria database"}, "ground_state": {"method": "r²SCAN+rVV10", "program": "our DFT code", "energy_above_hull_meV_per_atom": 9, "magnetic_order": "none"}, "notes_on_the_results": {"notes": ["Charges from +2 to −2 were calculated, in a supercell of 108 atoms whose images lie 9.6 Å apart. There, at one mean-value k-point, away from Γ, VASP relaxed eleven defect structures with PBEsol, and then, with r²SCAN+rVV10, the best at each charge that the defect held. A relaxation stops, often at its first step in the second functional, once it is predicted to gain under 4 meV more in the first or 8 meV in the second, and that gain is counted. One that runs out of steps may have up to 50 meV left. The size correction (after Kumagai and Oba) uses a static permittivity taken as 6.1 to 15.4 by axis. In our DFT code's perturbation theory with r²SCAN a polar vibration is too near zero in frequency to fix the permittivity, and that vibration is taken as real and very soft. Of three sites it is on the one that is lowest at a charge of +2, by 0.01 and 0.01 eV in PBEsol. Its other charges were started only there, and on another site its levels may differ.", "Its levels in DD-RSH-CAM aren't settled, since not every run finished soundly.", "Counting from the valence-band top, the study from r²SCAN+rVV10's energies, in HSE06's gap of 1.2 eV, has (0/−1) at 0.88 eV; (−1/−2) at 0.90 eV. That puts (0/−1) 0.36 eV and (−1/−2) 0.34 eV below HSE06's conduction-band bottom.", "These further numbers aren't settled. By DD-RSH-CAM's own states, at 0 and −1, (0/−1) lies 0.43 eV below the conduction-band bottom.", "The remaining notes are on the crystal's structure and ground state.", "The crystal's relaxation began in space group P3m1 with 12 atoms in the primitive cell, and ended within 0.03 Å of the higher symmetry of space group P-6m2.", "At its size, the gap in r²SCAN+rVV10 is typically 20 to 40% too narrow, by our tests, and can be under half the real one."]}, "run_times": {"this_property": ["Our DFT code, r²SCAN DFPT permittivity and Born charges with their ground state (12 atoms, 200 k-points, further k-points of its own for the field's response): 32 s on 16 vCPUs (AMD EPYC).", "Our DFT code, RPA@r²SCAN dielectric matrix at one q-point with its ground state (12 atoms, 9 k-points, 935 empty bands, 150 eV screening cutoff): 44 s on 16 vCPUs (AMD EPYC).", "Our DFT code, DD-RSH-CAM single point, 2 runs (12 atoms, 162 k-points): 1.8 to 2.0 min each on 16 vCPUs (AMD EPYC).", "Our DFT code, DD-RSH-CAM's screened stand-in single point with band energies (12 atoms, 162 k-points, bands at 2 k-points): 2.9 min on 16 vCPUs (AMD EPYC).", "Our DFT code, r²SCAN single point, 2 runs (12 atoms): 6 s (49 k-points) and 17 s (288 k-points) on 4 vCPUs (AMD EPYC).", "Our DFT code, r²SCAN single point with band energies (12 atoms, 200 k-points, bands at 91 k-points): 9 s on 16 vCPUs (AMD EPYC).", "Our DFT code, r²SCAN single point with band energies, 2 runs (12 atoms): 15 s (200 k-points, bands at 13 k-points) and 17 s (162 k-points, bands at 4 k-points) on 4 vCPUs (AMD EPYC).", "Our DFT code, HSE06 single point with band energies (12 atoms, 162 k-points, bands at 2 k-points): 2.5 min on 16 vCPUs (AMD EPYC).", "Our DFT code, HSE06 single point (12 atoms, 162 k-points): 1.8 min on 16 vCPUs (AMD EPYC).", "Our DFT code, r²SCAN DFPT Γ-point phonons, permittivity and Born charges with their ground state (12 atoms, 200 k-points, further k-points of its own for the field's response): 71 s on 16 vCPUs (AMD EPYC).", "pydefect, finite-size charge corrections, 12 runs: 2 to 7 s each on 4 vCPUs (AMD EPYC), summing to 50 s.", "Its runs, timed or not, include those on the perfect crystal, and the semilocal search for the defect's structures."]}}